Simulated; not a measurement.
{"formula": "CoZn13", "space_group": "C2/m", "property": "orbital make-up of the electronic states", "method": {"name": "r²SCAN, with Löwdin's projections of the states", "program": "our DFT code", "known_error": "In our tests on 61 crystals, our DFT code and VASP agreed within 0.05 eV on a centre and 1 point on a share nine times in ten, but another choice of orbitals often changes a share by 10 to 60% of itself, and typically moves a centre by 0.1 eV, or by 0.3 for an early metal's d and 0.7 for a metal's p."}, "notes": ["Our DFT code projects the states on free atoms' orbitals, made orthogonal by Löwdin's method, and our own script averages over energy, so counts and shares are approximate.", "A shell's centre is the mean energy of the middle 80% of its filled states, over all its element's atoms, and its marks are the means around their 10% and 90% points. Its count includes its share of the bonds, so a formally empty shell has one too.", "In our tests against measurement (in arXiv:1505.05245 and arXiv:2007.11150), r²SCAN put the d states of Zn and Cd 1.6 to 3.2 eV too high.", "Energies are from the Fermi level, and states are counted down to −12 eV, or −17 for Zn 3d. A shell may have gaps between its marks, so its centre is a mean and needn't be a level. Weight in a distant band can pull a mark far out, and the centre too.", "Densities of states are of both spins, and are converged to about 5%, except beside narrow peaks and in dips. Those at the Fermi level are averaged over about 0.1 eV, so beside a steep edge they take in its tail."], "caution": "Some of these results are doubtful; see the notes after them.", "structure": {"cell": {"a": 10.587, "b": 7.459, "c": 4.985, "beta": 100.81}, "sites": [["Co", "2a", 0, 0, 0], ["Zn", "2c", 0, 0, 0.5], ["Zn", "4i", 0.2219, 0, 0.8695], ["Zn", "4i", 0.3867, 0, 0.5662], ["Zn", "8j", 0.0765, 0.2928, 0.8162], ["Zn", "8j", 0.1766, 0.1798, 0.2995]], "relaxed_in": "r²SCAN", "starting_structure": "a measured one from the Crystallography Open Database"}, "values": {"filled_shells": {"Co 3d": {"electrons_per_atom": 8.3, "centre_eV": -1.7, "lower_mark_eV": -3.3, "upper_mark_eV": -0.7}, "Zn 3d": {"electrons_per_atom": 10.0, "centre_eV": -8.03, "lower_mark_eV": -8.8, "upper_mark_eV": -7.4}}, "states_at_the_fermi_level_per_eV_per_atom": 0.18, "mean_states_per_eV_per_atom_in_ranges_from_the_fermi_level": {"−1.5 to 0 eV": 0.33, "−0.3 to 0 eV": 0.2, "0 to 0.3 eV": 0.21, "0 to 1.5 eV": 0.27}, "shares_at_the_fermi_level_percent": {"Co 3d": 20, "Zn 3d": 2, "the rest": 78}, "states_at_the_fermi_level_per_eV_per_atom_of_its_element": {"Co 3d": 0.52, "Zn 3d": 0.004}}, "ground_state": {"method": "r²SCAN", "program": "our DFT code", "energy_above_hull_meV_per_atom": 0, "magnetic_order": "none"}, "notes_on_the_results": {"notes": ["Within 1.5 eV of the Fermi level the density of states, per eV and atom and averaged over about 0.1 eV, is highest (0.49) at the lower end of that range. Within 1.5 eV of the Fermi level it is lowest (0.18) at −0.05 eV.", "The rest of the states lies in shells that aren't named, such as most elements' outer s, or in no orbital, as between the atoms. At the Fermi level it is so large that the named shells are a poor description. Most metals' empty p shells aren't projected on, so their neighbours' counts and shares take in part of that weight."]}, "run_times": {"this_property": ["Our DFT code, r²SCAN single point with density of states (14 atoms, 252 k-points, 1,694-point k-mesh for the density of states): 46 s on 16 vCPUs (AMD EPYC)."]}}